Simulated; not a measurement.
{"formula": "Ag2Ni2TeO6", "space_group": "C2/m", "property": "relaxed structure and formation energy", "method": {"name": "r²SCAN+U (U = 2.4 eV on Ni)", "program": "dft", "known_error": "On oxides and halides with a U in our tests, it missed measured formation enthalpies by 0.03 eV per atom and volumes by 1% on average. Its competing phases and elements may have used one too. Put on one zero, their energies agreed within 0.13 meV per atom in nine of ten, but about one magnetic run in fifty ended in another state."}, "notes": ["A learned potential took the relaxation's first steps, and DFT finished it. No distortion of lower symmetry was looked for, except any that an order of spins or orbitals brings, so the crystal may be unstable against one.", "The values with spin–orbit coupling rest on a further run, with no atom moved and the spins started along c. All the others leave it out.", "The hull is built from a list of measured and predicted phases of these elements, in the same method. Most of those were relaxed by a learned potential and then loosely by DFT, which in a few left the potential's cell as it was.", "The energies of the metals with a U, and of O₂, F₂ and Cl₂, each have a shift that is fitted to measured formation enthalpies.", "A label such as O1 counts that element's sites, in the structure's order.", "The formation energy is relative to fcc Ag, Ni's fitted energy, trigonal Te and O₂'s fitted energy.", "Our list of phases has no other structure of this formula, so none was compared.", "Its gap is called direct or indirect in the zone of the magnetic cell, which is twice as large as the crystal's primitive cell and folds its bands.", "In our tests on oxides of divalent Mn or Ni, the gap in r²SCAN with a U was mostly too narrow, by up to 1.8 eV.", "r²SCAN+U can choose the wrong magnetic order, or give one to a crystal that really has none."], "caution": "Some of these results are doubtful; see the notes after them.", "values": {"formation_energy_eV_per_atom": -0.974, "energy_above_hull_meV_per_atom": 19, "band_gap_eV": 0.88, "gap_is_direct": false, "least_direct_gap_eV": 1.21, "density_g_per_cm3": 6.73, "volume_Å3_per_atom": 12.5, "magnetic_order": "antiferromagnetic", "kind_of_order_is_decided_in_this_method": true, "net_moment_μB_per_formula_unit": 0.0, "formation_energy_with_spin_orbit_eV_per_atom": -0.966, "band_gap_with_spin_orbit_eV": 0.86, "dimensions_of_bonding": 3, "is_polar": false, "nearest_neighbours_Å": {"Te–O": 1.95, "Ni–O": 2.07, "Ag–O": 2.41}, "neighbours": {"Ag": "6 O (2 at 2.41, 2 at 2.48 and 2 at 2.80 Å) and 2 Ag at 2.90 Å", "Ni": "6 O (2 at 2.07, 2 at 2.09 and 2 at 2.10 Å) [NiO₆ octahedron, angles 79 to 98°]", "Te": "6 O at 1.95 Å [TeO₆ octahedron, angles 86 to 94°]", "O1": "1 Te at 1.95 Å, 2 Ni at 2.10 Å and 2 Ag at 2.48 Å", "O2": "1 Te at 1.95 Å, 2 Ni at 2.07 and 2.09 Å and 2 Ag at 2.41 and 2.80 Å"}, "shortest_distances_of_other_pairs_Å": {"Ni–Ni": 2.99, "Ag–Ni": 3.21}, "lowest_mixture_of_other_formulas": [{"formula": "Ag4NiTeO6", "space_group": "P-1", "share_of_atoms": 0.545, "formation_energy_eV_per_atom": -0.768, "structure_is_by_analogy": true}, {"formula": "Ni3TeO6", "space_group": "R3", "share_of_atoms": 0.455, "formation_energy_eV_per_atom": -1.263, "structure_is_from": "the Materials Project"}], "energy_above_that_mixture_meV_per_atom": 19}, "structure": {"cell": {"a": 5.278, "b": 9.008, "c": 6.411, "beta": 115.6}, "sites": [["Ag", "4g", 0, 0.3169, 0], ["Ni", "4h", 0, 0.3343, 0.5], ["Te", "2c", 0, 0, 0.5], ["O", "4i", 0.4061, 0, 0.6858], ["O", "8j", 0.0629, 0.158, 0.3205]], "relaxed_in": "r²SCAN+U (U = 2.4 eV on Ni)", "before_relaxation": {"source": "a calculated one from the Alexandria database", "space_group": "C2/m", "cell": {"a": 5.353, "b": 9.087, "c": 6.416, "beta": 113.9}, "sites": [["Ag", "4g", 0, 0.316, 0], ["Ni", "4h", 0, 0.3341, 0.5], ["Te", "2c", 0, 0, 0.5], ["O", "4i", 0.3996, 0, 0.6863], ["O", "8j", 0.0721, 0.1587, 0.3218]]}}, "notes_on_the_results": {"notes": ["In a separate calculation of its elastic constants at 0 K, a strain lowered the structure's energy, so it came out mechanically unstable. These values are for it undistorted.", "Through its 6 O, Ag shares edges with 3 Ag, 4 Ni and 2 Te, and corners with 4 Ni and 2 Te. Through its 6 O, Ni shares edges with 4 Ag, 3 Ni and 3 Te, and corners with 4 Ag. Through its 6 O, Te shares edges with 4 Ag and 6 Ni, and corners with 4 Ag.", "Occupations of the d shells' natural orbitals, out of 1 for each spin, with U = 2.4 eV on Ni: Ni, majority 1.00 × 5 and minority 1.00 × 2, 0.99, 0.15 × 2."]}, "run_times": {"relaxation_and_ground_state": ["The learned potential PET-OMat, first guess at the structure, which DFT may not use (11 atoms): 10 s on 4 vCPUs (AMD EPYC).", "r²SCAN+U single point, 8 runs (11 atoms): from 8 s (100 k-points, light settings) to 25 s (100 k-points, spin-polarised, light settings) on 4 vCPUs (AMD EPYC), summing to 1.9 min.", "r²SCAN+U single point, 14 runs (spin-polarised): from 9 s (22 atoms, 50 k-points, light settings) to 23 s (22 atoms, 147 k-points) on 16 vCPUs (AMD EPYC), summing to 2.9 min.", "r²SCAN+U relaxation (11 atoms, 135 k-points, spin-polarised, 7 steps): 21 s on 16 vCPUs (AMD EPYC).", "r²SCAN+U single point with band energies, 4 runs (22 atoms, spin-polarised): from 14 s (50 k-points, bands at 13 k-points) to 45 s (147 k-points, bands at 132 k-points) on 16 vCPUs (AMD EPYC), summing to 1.9 min.", "r²SCAN+U+SOC single point with band energies (22 atoms, 50 k-points, bands at 13 k-points): 2.7 min on 16 vCPUs (AMD EPYC).", "Together these used 2.2 vCPU-hours."]}}